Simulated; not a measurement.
{"formula": "SrMgH4", "space_group": "Cmc2_1", "property": "relaxed structure and formation energy", "method": {"name": "r²SCAN", "program": "dft", "known_error": "On compounds other than oxides and halides in our tests, it missed measured formation enthalpies by 0.06 eV per atom and volumes by 1.6% on average. Its competing phases and elements may have used any of our builds. Put on one zero, their energies agreed within 0.13 meV per atom in nine of ten, but about one magnetic run in fifty ended in another state."}, "notes": ["A learned potential took the relaxation's first steps, and DFT finished it. No distortion of lower symmetry was looked for, except any that an order of spins or orbitals brings, so the crystal may be unstable against one.", "The hull is built from a list of measured and predicted phases of these elements, in the same method. Most of those were relaxed by a learned potential and then loosely by DFT, which in a few left the potential's cell as it was.", "The formation energy leaves out zero-point energy, which matters with so much hydrogen.", "A label such as H1 counts that element's sites, in the structure's order.", "The formation energy is relative to fcc Sr (ferromagnetic in r²SCAN, unlike the real metal; the moments lower that metal by about 8 meV per Sr atom), hcp Mg and H₂ molecules.", "The gap in r²SCAN is typically 20 to 30% too narrow, by our tests."], "caution": "Some of these results are doubtful; see the notes after them.", "values": {"formation_energy_eV_per_atom": -0.487, "energy_above_hull_meV_per_atom": 0, "cohesive_energy_eV_per_atom": 2.63, "band_gap_eV": 3.2, "gap_is_direct": false, "least_direct_gap_eV": 3.73, "density_g_per_cm3": 2.59, "volume_Å3_per_atom": 12.39, "magnetic_order": "none", "dimensions_of_bonding": 3, "is_polar": true, "nearest_neighbours_Å": {"Mg–H": 1.88, "Sr–H": 2.43}, "neighbours": {"Sr": "10 H at 2.43 to 3.09 Å", "Mg": "6 H at 1.88 to 2.00 Å [MgH₆ octahedron, angles 72 to 100°]", "H1": "2 Mg at 1.99 Å (168° apart) and 2 Sr at 2.59 and 3.09 Å", "H2": "1 Mg at 1.92 Å and 3 Sr (1 at 2.43 and 2 at 2.52 Å)", "H3": "1 Mg at 1.89 Å and 3 Sr (2 at 2.49 and 1 at 2.78 Å)", "H4": "2 Mg at 1.88 and 2.00 Å (136° apart) and 2 Sr at 2.58 Å"}, "shortest_distances_of_other_pairs_Å": {"Sr–Mg": 3.34, "Mg–Mg": 3.6, "Sr–Sr": 3.96}, "lowest_mixture_of_other_formulas": [{"formula": "Sr6Mg7H26", "space_group": "C2/m", "share_of_atoms": 0.929, "formation_energy_eV_per_atom": -0.467, "structure_is_from": "the Materials Project"}, {"formula": "SrH2", "space_group": "Pnma", "share_of_atoms": 0.071, "formation_energy_eV_per_atom": -0.661, "structure_is_from": "the Materials Project"}], "energy_above_that_mixture_meV_per_atom": -6}, "structure": {"cell": {"a": 3.956, "b": 13.513, "c": 5.562}, "sites": [["Sr", "4a", 0, 0.1515, 0], ["Mg", "4a", 0, 0.4153, 0.0444], ["H", "4a", 0, 0.0752, 0.5733], ["H", "4a", 0, 0.3, 0.2464], ["H", "4a", 0, 0.3338, 0.7682], ["H", "4a", 0, 0.4616, 0.3858]], "relaxed_in": "r²SCAN", "before_relaxation": {"source": "a calculated one from the Materials Project", "space_group": "Cmc2_1", "cell": {"a": 3.958, "b": 13.476, "c": 5.576}, "sites": [["Sr", "4a", 0, 0.1511, 0], ["Mg", "4a", 0, 0.415, 0.0461], ["H", "4a", 0, 0.074, 0.577], ["H", "4a", 0, 0.2995, 0.2463], ["H", "4a", 0, 0.334, 0.7693], ["H", "4a", 0, 0.4614, 0.3881]]}}, "notes_on_the_results": {"notes": ["Through its 10 H, Sr shares faces with 2 Sr and 2 Mg, edges with 4 Sr and 3 Mg, and corners with 2 Sr and 2 Mg. Through its 6 H, Mg shares faces with 2 Sr, edges with 3 Sr, and corners with 2 Sr and 4 Mg (Mg–H–Mg 136 to 168°).", "Learned potentials relaxed some other structures of this formula and put them higher, and DFT didn't calculate them, so one may still be lower. The nearest is in space group Cmcm, and is estimated to lie about 20 meV per atom higher.", "The relaxed crystal is itself among the listed phases, one from the Materials Project, and the Materials Project or the COD lists a sample in its space group.", "No moments survive from a start with parallel spins.", "The band gap is indirect, from the zone-boundary point k = (0, 1, 0) to a point near k = (0.29, 0, 0). The least direct gap lies at a point near k = (0.17, 1, 0). Here k is in the reciprocal axes of the conventional cell."]}, "run_times": {"relaxation_and_ground_state": ["r²SCAN single point, 2 runs (12 atoms): 8 s (72 k-points, spin-polarised) and 13 s (320 k-points) on 4 vCPUs (AMD EPYC).", "r²SCAN relaxation (12 atoms, 72 k-points, 6 steps): 13 s on 4 vCPUs (AMD EPYC).", "r²SCAN single point with band energies, 3 runs (12 atoms, 72 k-points): from 6 s (bands at 8 k-points) to 12 s (bands at 103 k-points) on 4 vCPUs (AMD EPYC), summing to 29 s.", "Together these used 4.2 vCPU-minutes."]}}